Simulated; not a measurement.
{"formula": "PbS2O3", "space_group": "Pbca", "property": "Bader charges", "method": {"name": "r²SCAN+rVV10, with Bader's analysis of the density", "program": "our DFT code", "known_error": "In our tests on over 100 crystals, our DFT code's and VASP's mean charges of an element differed by 0.01 e in the median, and by about 0.3 e at most, in perchlorates, where our DFT code's match a calculation with all the electrons."}, "notes": ["Sites are numbered by element in the order of the structure's list, and are given only where an element's atoms differ by 0.05 e or more.", "A Bader charge is not an oxidation state: in a salt it's usually smaller, and in an alloy it also counts how the atoms share the space.", "Our own script averages the atoms' charges, and gives any maximum of the density on a bond between two like atoms of a non-metal or metalloid to those atoms.", "The values leave out spin–orbit coupling.", "The remaining notes are on the crystal's structure and ground state.", "The gap in r²SCAN+rVV10 is typically 20 to 30% too narrow, by our tests.", "With spin–orbit coupling a gap in r²SCAN+rVV10 is usually too narrow, so it needn't be nearer the real one than the gap without."], "caution": "The crystal's structure or ground state is in some doubt; see the notes after the results.", "structure": {"cell": {"a": 6.865, "b": 16.061, "c": 7.136}, "sites": [["Pb", "8c", 0.1592, 0.1203, 0.0199], ["S", "8c", 0.1641, 0.1047, 0.4977], ["S", "8c", 0.2014, 0.7071, 0.3863], ["O", "8c", 0.0355, 0.0698, 0.3518], ["O", "8c", 0.0497, 0.1288, 0.663], ["O", "8c", 0.1768, 0.5462, 0.5446]], "relaxed_in": "r²SCAN+rVV10", "starting_structure": "a calculated one from the Materials Project"}, "values": {"mean_charges_e": {"Pb": 1.45, "S": 1.35, "O": -1.39}, "charges_of_unlike_sites_e": {"S1": 3.2, "S2": -0.49}, "mean_basin_volumes_Å3": {"Pb": 21.7, "S": 15.9, "O": 15.0}}, "ground_state": {"method": "r²SCAN+rVV10", "program": "our DFT code", "energy_above_hull_meV_per_atom": 81, "magnetic_order": "none"}, "notes_on_the_results": {"notes": ["The remaining notes are on the crystal's structure and ground state.", "The ground state's band edges weren't searched for again with spin–orbit coupling, so its gap with that may be too wide."]}, "run_times": {"this_property": ["Our DFT code, r²SCAN+rVV10 single point with Bader charges (48 atoms, 60 k-points): 53 s on 16 vCPUs (AMD EPYC)."]}}